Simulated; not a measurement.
{"formula": "Y6FeSn2", "space_group": "P-62m", "property": "electric field gradients and quadrupole couplings", "method": {"name": "r²SCAN", "program": "dft", "known_error": "In our tests on 74 crystals, none a known magnet or with a U, 83 quadrupole couplings lay typically 10% from the measured ones, but small ones can be far off, and in four salts with nearly degenerate d orbitals Fe's Mössbauer splittings were mostly 1.6 to 3 times too large."}, "notes": ["The gradients are for atoms at rest. Vzz is the tensor's principal value of largest size. A site's number counts its element's sites in the structure's order.", "Spin–orbit coupling is left out, which can move the gradients at and beside Sn. In our tests it moved some heavy elements' by next to nothing, and Bi's in Bi₂Se₃ by over half.", "The gradients are those of the magnetic state, whose order, uneven filling of the orbitals or slight distortion can give a site a gradient or an asymmetry that the structure's symmetry forbids. Where it makes a site's atoms differ, the largest is given.", "The remaining notes are on the crystal's structure and ground state.", "r²SCAN puts the magnetic metals Cr, Fe and Co too low in energy beside many of their compounds, so one that has been made can seem unstable, most of all where that element is among its competing phases.", "r²SCAN can give a metal moments that are too large, or that the real one lacks, and can choose the wrong order."], "caution": "Some of these results are doubtful; see the notes after them.", "values": {"sites": {"Y1": {"Vzz_1e21_V_per_m2": -0.51, "asymmetry": 0.68}, "Y2": {"Vzz_1e21_V_per_m2": -1.99, "asymmetry": 0.93}, "Fe": {"Vzz_1e21_V_per_m2": -0.45, "asymmetry": 0.0, "Vzz_axis": "along c"}, "Sn": {"Vzz_1e21_V_per_m2": 2.24, "asymmetry": 0.0}}}, "structure": {"cell": {"a": 8.199, "c": 4.329}, "sites": [["Y", "3f", 0.4074, 0, 0], ["Y", "3g", 0.7598, 0, 0.5], ["Fe", "1a", 0, 0, 0], ["Sn", "2d", "1/3", "2/3", 0.5]], "relaxed_in": "r²SCAN", "starting_structure": "a calculated one from the Alexandria database"}, "ground_state": {"method": "r²SCAN", "program": "dft", "energy_above_hull_meV_per_atom": 42, "magnetic_order": "ferrimagnetic"}, "notes_on_the_results": {"notes": ["By Löwdin's projections, Fe's d orbitals hold 6.60 electrons, and dxy + dx²−y² − (dxz + dyz)/2 − dz² is −0.24, with z along the axis of Vzz. These counts move charge from anions to cations, so they compare only between sites with like neighbours, and to about 0.03 electron. A positive imbalance makes Vzz more positive, but uneven p orbitals, which aren't counted, often outweigh it.", "At Y1, Y2 and Sn, a coarser mesh of k-points may change the gradient by up to a quarter, or by 0.04 × 10²¹ V/m² where it is small.", "Where the asymmetry is near 1, Vzz's sign and axis say little."]}, "run_times": {"this_property": ["r²SCAN single point with electric field gradients, 2 runs (9 atoms, spin-polarised): 70 s (960 k-points) and 73 s (1,900 k-points) on 16 vCPUs (Intel Xeon).", "r²SCAN single point (9 atoms, 432 k-points, spin-polarised): 2.5 min on 4 vCPUs (Intel Xeon).", "Together these used 48 vCPU-minutes."]}}